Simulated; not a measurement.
{"formula": "BaCu2MnBr8", "space_group": "C2/m", "property": "relaxed structure and formation energy", "method": {"name": "r²SCAN+U+rVV10 (U = 1.7 eV on Mn)", "program": "dft", "known_error": "On oxides and halides with a U in our tests, it missed measured formation enthalpies by 0.03 eV per atom and volumes by 2% on average. Its competing phases and elements may have used any of our builds. Put on one zero, their energies agreed within 0.13 meV per atom in nine of ten, but about one magnetic run in fifty ended in another state."}, "notes": ["A learned potential took the relaxation's first steps, and DFT finished it. No distortion of lower symmetry was looked for, except any that an order of spins or orbitals brings, so the crystal may be unstable against one.", "The hull is built from a list of measured and predicted phases of these elements, in the same method. Most of those were relaxed by a learned potential and then loosely by DFT, which in a few left the potential's cell as it was.", "The energies of the metals with a U, and of O₂, F₂ and Cl₂, each have a shift that is fitted to measured formation enthalpies.", "A label such as Br1 counts that element's sites, in the structure's order.", "The formation energy is relative to bcc Ba, fcc Cu, Mn's fitted energy and solid Br₂.", "Our list of phases has no other structure of this formula, so none was compared.", "r²SCAN binds monovalent Cu in halides too weakly against divalent Cu and the metal, by 0.3 to 0.5 eV for each Cu atom in our tests against measurement. So it makes the real CuCl, CuBr and CuI unstable, and halides with less Cu too stable.", "r²SCAN+U+rVV10 can choose the wrong magnetic order, or give one to a crystal that really has none."], "caution": "Some of these results are doubtful; see the notes after them.", "values": {"formation_energy_eV_per_atom": -1.062, "energy_above_hull_meV_per_atom": 103, "band_gap_eV": 0.0, "states_at_fermi_level_per_eV_per_atom": 0.15, "unenhanced_sommerfeld_coefficient_mJ_per_K2_per_mol_of_atoms": 0.35, "density_g_per_cm3": 4.45, "volume_Å3_per_atom": 29.82, "magnetic_order": "ferrimagnetic", "kind_of_order_is_decided_in_this_method": false, "net_moment_μB_per_formula_unit": 3.0, "dimensions_of_bonding": 3, "is_polar": false, "nearest_neighbours_Å": {"Cu–Br": 2.33, "Mn–Br": 2.58, "Ba–Br": 3.22}, "neighbours": {"Ba": "6 Br (2 at 3.22 and 4 at 3.27 Å) [BaBr₆ octahedron, angles 67 to 113°; 4 more Br at 4.21 Å]", "Cu": "4 Br (1 at 2.33, 1 at 2.34 and 2 at 2.46 Å) [CuBr₄, with angles of 99, 100, 109 and 146°]", "Mn": "6 Br (2 at 2.58 and 4 at 2.69 Å) [MnBr₆ octahedron, angles 84 to 96°]", "Br1": "1 Cu at 2.33 Å and 1 Mn at 2.58 Å (Cu–Br–Mn 113°)", "Br2": "1 Cu at 2.34 Å and 1 Ba at 3.22 Å", "Br3": "1 Cu at 2.46 Å, 1 Mn at 2.69 Å (Cu–Br–Mn 127°) and 1 Ba at 3.27 Å"}, "lowest_mixture_of_other_formulas": [{"formula": "CuBr2", "space_group": "C2/m", "share_of_atoms": 0.5, "formation_energy_eV_per_atom": -0.422, "structure_is_from": "the Materials Project"}, {"formula": "BaBr2", "space_group": "Pnma", "share_of_atoms": 0.25, "formation_energy_eV_per_atom": -2.556, "structure_is_from": "the Materials Project"}, {"formula": "MnBr2", "space_group": "P-3m1", "share_of_atoms": 0.25, "formation_energy_eV_per_atom": -1.26}], "energy_above_that_mixture_meV_per_atom": 103}, "structure": {"cell": {"a": 9.963, "b": 7.622, "c": 9.429, "beta": 91.65}, "sites": [["Ba", "2a", 0, 0, 0], ["Cu", "4i", 0.358, 0, 0.7264], ["Mn", "2c", 0, 0, 0.5], ["Br", "4i", 0.259, 0, 0.5], ["Br", "4i", 0.3211, 0, 0.9705], ["Br", "8j", -0.0005, 0.2368, 0.711]], "relaxed_in": "r²SCAN+U+rVV10 (U = 1.7 eV on Mn)", "before_relaxation": {"source": "a calculated one from the Alexandria database", "space_group": "C2/m", "cell": {"a": 10.551, "b": 7.494, "c": 9.364, "beta": 91.32}, "sites": [["Ba", "2a", 0, 0, 0], ["Cu", "4i", 0.3541, 0, 0.7185], ["Mn", "2c", 0, 0, 0.5], ["Br", "4i", 0.2346, 0, 0.5001], ["Br", "4i", 0.3108, 0, 0.9658], ["Br", "8j", 0.0013, 0.2392, 0.6971]]}}, "notes_on_the_results": {"notes": ["The states at the Fermi level are averaged over about 0.1 eV. Its bands overlap so little that this average may be what gives it most of them, so they and the Sommerfeld coefficient are only rough.", "Through its 6 Br, Ba shares edges with 2 Mn, and corners with 6 Cu. Through its 4 Br, Cu shares corners with 3 Ba and 3 Mn. Through its 6 Br, Mn shares edges with 2 Ba, and corners with 6 Cu.", "The magnetic order is undecided, since the lowest states are too close to rank with confidence.", "Occupations of the d shells' natural orbitals, out of 1 for each spin, with U = 1.7 eV on Mn: Mn, majority 1.00 × 3, 0.99, 0.94 and minority 0.13, 0.10, 0.03 × 2, 0.02.", "The electrons with a U may settle in several states, and this is the lowest that a search found in this cell.", "Any gap is under 0.05 eV, as the valence and conduction bands touch or nearly do.", "The crystal comes out as a metal with its U, which suits insulators: a U favours moments, and an order of charges or orbitals that would open a gap can be missed."]}, "run_times": {"relaxation_and_ground_state": ["The learned potential PET-OMat, first guess at the structure, which DFT may not use (12 atoms): 9 s on 4 vCPUs (AMD EPYC).", "r²SCAN+U+rVV10 single point (12 atoms, 30 k-points, spin-polarised): 86 s on 4 vCPUs (Intel Xeon).", "r²SCAN+U+rVV10 search for the lowest filling of the orbitals, 2 runs (12 atoms, 8 k-points, spin-polarised, light settings): 20 to 25 s each on 4 vCPUs (Intel Xeon).", "r²SCAN+U+rVV10 single point, 3 runs (12 atoms, spin-polarised): from 13 s (18 k-points, light settings) to 17 s (30 k-points) on 4 vCPUs (Intel Xeon), summing to 44 s.", "r²SCAN+U+rVV10 single point, 20 runs (spin-polarised): from 9 s (12 atoms, 63 k-points, light settings) to 84 s (24 atoms, 128 k-points) on 16 vCPUs, summing to 7.8 min.", "r²SCAN+U+rVV10 relaxation (12 atoms, 100 k-points, spin-polarised, 7 steps): 41 s on 16 vCPUs (Intel Xeon).", "r²SCAN+U+rVV10 single point with band energies, 3 runs (12 atoms, 256 k-points, spin-polarised): from 30 s (bands at 22 k-points) to 2.4 min (bands at 213 k-points) on 16 vCPUs (Intel Xeon), summing to 3.6 min.", "Together these used 3.4 vCPU-hours."]}}